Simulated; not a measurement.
{"formula": "KTlAgCl3", "space_group": "P2_1/m", "property": "refractive index and optical absorption", "method": {"name": "r²SCAN+rVV10 by independent particles, moved to HSE06's gap, without excitons, local fields, phonons or spin–orbit coupling", "program": "dft", "known_error": "In our tests on 54 crystals with direct gaps over 1.2 eV, it missed the refractive index measured below the gap by 3% on average, while Abbe numbers were about a quarter too high, and absorption near the edge was often only half the measured."}, "notes": ["If p, d or f levels of Tl form a band edge, spin–orbit coupling mixes them, which can brighten a weak or forbidden transition, though not one that parity forbids, and can shrink the spread between polarisations.", "The onsets share the error of HSE06's gap. In our tests on 80 compounds of Cu or Ag, HSE06 missed the measured gap by 0.35 eV on average, and was usually too narrow.", "In our tests on five halides of Tl or Pb, HSE06's gap with the coupling was 0.4 to 1.0 eV narrower than the measured one.", "Coordinates of k are in the reciprocal axes of the conventional cell.", "The remaining notes are on the crystal's structure and ground state.", "r²SCAN+rVV10 puts Cu's and Ag's filled d levels too high, so such a compound's gap is typically 1 to 2 eV too narrow, and can close."], "caution": "Some of these results are doubtful; see the notes after them.", "values": {"refractive_index_at_long_wavelengths": 1.84, "electronic_permittivity": 3.4, "refractive_index_at_589_nm": 1.89, "refractive_index_at_589_nm_by_polarisation": {"at 25° from a": 1.88, "along b": 1.89, "at 19° from c": 1.91}, "birefringence_at_long_wavelengths": 0.028, "birefringence_at_589_nm": 0.039, "abbe_number": 22, "onset_of_direct_absorption_at_1_per_μm_eV": 3.75, "onset_above_band_gap_eV": 0.25, "onset_of_direct_absorption_at_10_per_μm_eV": 4.89, "direct_absorption_at_589_nm_per_μm": 0, "efficiency_of_an_ideal_solar_cell_0.5_μm_thick_by_direct_absorption_percent": 0.5}, "structure": {"cell": {"a": 8.988, "b": 4.278, "c": 9.317, "beta": 95.26}, "sites": [["K", "2e", 0.1361, 0.25, 0.1739], ["Tl", "2e", 0.6603, 0.25, 0.2047], ["Ag", "2e", 0.5713, 0.25, 0.5958], ["Cl", "2e", 0.1087, 0.25, 0.8443], ["Cl", "2e", 0.2892, 0.25, 0.491], ["Cl", "2e", 0.6202, 0.25, 0.8689]], "relaxed_in": "r²SCAN+rVV10", "starting_structure": "a calculated one from the Alexandria database"}, "ground_state": {"method": "r²SCAN+rVV10", "program": "dft", "energy_above_hull_meV_per_atom": 49, "magnetic_order": "none"}, "notes_on_the_results": {"notes": ["Every transition is moved up by 0.71 eV, which makes the least direct gap 3.52 eV, as in HSE06. The band gap in HSE06 is 3.50 eV, and without phonons nothing is absorbed between the two.", "The transition across r²SCAN+rVV10's least direct gap, at the zone-boundary point k = (0.5, 0, −0.5), is forbidden or nearly so: its Kane energy 2|p|²/m is under 0.01 eV. The first transition at that point whose mean Kane energy is 1 eV or more lies 1.34 eV higher.", "Some polarisation reaches 1 per μm at 3.71 eV, and at 3.82 eV all of them do, a spread of 0.11 eV. The first polarisation lies at 4° from c and the last perpendicular to the bc plane, 85° apart.", "Up to 11 eV, the mean ε₂, smoothed by 0.1 eV, has peaks of 0.85 at 4.2 eV, 4.0 at 6.7 eV, 3.3 at 8.4 eV and 3.2 at 10.0 eV.", "Spin–orbit coupling, which is left out, narrows the least direct gap by 0.06 eV, and may move the onsets by as much."]}, "run_times": {"this_property": ["HSE06 single point with band energies (12 atoms, 36 k-points, bands at 6 k-points): 48 s on 16 vCPUs (Intel Xeon).", "r²SCAN+rVV10 single point with independent-particle optics (12 atoms, 48 k-points, 125 bands, k·p interpolation between the k-points): 72 s on 4 vCPUs (Intel Xeon).", "r²SCAN+rVV10 single point with independent-particle optics (12 atoms, 48 k-points, 1 k-point for the optics, 27 empty bands): 44 s on 4 vCPUs (Intel Xeon).", "Together these used 21 vCPU-minutes."]}}